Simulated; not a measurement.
{"formula": "LiPdGaF6", "space_group": "P-31c", "property": "surface energy and band edges", "of": {"face": "(1 0 -1 0)", "termination": "half a plane of Pd2F4, with LiGaF4 at 1.52 Å beneath it as cut"}, "method": {"name": "r²SCAN on a slab, with HSE06 for the band edges that are marked so", "program": "dft", "known_error": "Magnets with a gap are untested, and on ten faces of other crystals ionisation energies were on average 0.8 eV too low in r²SCAN and 0.4 eV off in HSE06, and up to 1.7 and 1.1 too low."}, "notes": ["The slab was started in the crystal's magnetic order, and no other was tried at the face.", "The band edges are the crystal's own, and leave out the face's states in the gap.", "The moments are sizes, for each element's outermost atoms, however deep those lie. Each is within a sphere whose radius is about 0.4 of its atom's shortest bond, so a change in that bond at the face changes the value by that alone.", "The cut leaves half of one plane on each side, and a face that ends in a whole plane can have very different values.", "The cut breaks 8.6 Pd–F (2.19 Å), 4.3 Ga–F (1.89 Å) and 4.3 Li–F (1.99 Å) bonds per nm², for the two new faces together.", "The slab's atoms weren't shaken in DFT, so any distortion that orders the orbitals at the face may have been missed. In our tests with a U on six faces whose ions have a choice of orbitals, shaking lowered two surface energies, by 12 and 23%.", "The slab is bare and stoichiometric. A learned potential (PET-OMat) chose its cut and starting positions, from which r²SCAN relaxed it, with its middle held. A reconstruction may have been missed.", "The remaining notes are on the crystal's structure and ground state.", "r²SCAN can choose the wrong magnetic order, or give one to a crystal that really has none."], "caution": "Some of these results are doubtful; see the notes after them.", "structure": {"cell": {"a": 5.056, "c": 9.228}, "sites": [["Li", "2c", "1/3", "2/3", 0.25], ["Pd", "2b", 0, 0, 0], ["Ga", "2d", "2/3", "1/3", 0.25], ["F", "12i", 0.0149, 0.3622, 0.6364]], "relaxed_in": "r²SCAN", "starting_structure": "a calculated one from the Materials Project", "slab": {"atoms": 90, "thickness_A": 21.9, "surface_cell": {"a": 5.06, "b": 9.23, "gamma": 90.0}}}, "values": {"surface_energy_J_per_m2": 0.77, "ionisation_energy_eV": 7.89, "electron_affinity_eV": 5.32, "ionisation_energy_hse06_eV": 9.05, "electron_affinity_hse06_eV": 4.67, "gap_at_face_eV": 1.6, "filled_surface_states_above_valence_top_eV": 0.62, "empty_surface_states_below_conduction_bottom_eV": 0.35, "tensile_surface_stress_averaged_over_directions_N_per_m": -0.8, "outer_atoms_move_out_from_slab_middle_A": {"F": {"least": -0.5, "greatest": -0.23}, "Pd": -0.57}, "moment_within_spheres_of_topmost_atoms_μB": {"Pd": 0.0}, "their_moment_within_spheres_in_the_crystal_μB": {"Pd": 1.47}}, "ground_state": {"method": "r²SCAN", "program": "dft", "energy_above_hull_meV_per_atom": 0, "magnetic_order": "antiferromagnetic"}, "notes_on_the_results": {"notes": ["Relaxing forms new Li–F bonds of 1.93 Å in place of severed ones.", "It moves Li atoms by up to 1.9 Å, so the values are of a face that has rearranged, and may no longer end as it was cut.", "Another cut of this face gives 0.63 J/m².", "The remaining notes are on the crystal's structure and ground state.", "Without a U, the gap in r²SCAN of a compound with moments on an open d shell can be several times too narrow."]}, "run_times": {"this_property": ["The learned potential PET-OMat, first guess at the structure, which DFT may not use (18 atoms): 9 s on 4 vCPUs (Intel Xeon).", "The learned potential PET-OMat, screening and relaxations of candidate slabs, 4 runs: from 88 s (at most 96 atoms, 1 face) to 7.8 min (at most 96 atoms, 11 faces) on 16 vCPUs (AMD EPYC), summing to 15 min.", "r²SCAN relaxation in a fixed cell, 8 runs (spin-polarised, cell with vacuum): from 38 s (54 atoms, 8 k-points, 4 steps) to 3.2 min (108 atoms, 10 k-points, 5 steps) on 16 vCPUs, summing to 12 min.", "r²SCAN single point, 14 runs (spin-polarised): from 19 s (54 atoms, 6 k-points, cell with vacuum) to 3.1 min (108 atoms, 18 k-points, cell with vacuum) on 16 vCPUs (AMD EPYC), summing to 14 min.", "r²SCAN single point (18 atoms, 72 k-points, spin-polarised): 28 s on 4 vCPUs (Intel Xeon).", "r²SCAN single point with band energies, 4 runs (spin-polarised, cell with vacuum): from 99 s (90 atoms, 12 k-points, bands at 22 k-points) to 4.1 min (108 atoms, 18 k-points, bands at 22 k-points) on 16 vCPUs (AMD EPYC), summing to 12 min.", "r²SCAN single point with band energies (18 atoms, 48 k-points, bands at 1 k-point, spin-polarised): 12 s on 4 vCPUs (Intel Xeon).", "HSE06 single point with band energies (18 atoms, 48 k-points, bands at 3 k-points, spin-polarised): 68 s on 16 vCPUs (AMD EPYC).", "HSE06 single point, 4 runs (spin-polarised, cell with vacuum): from 2.7 min (54 atoms, 6 k-points) to 11 min (72 atoms, 8 k-points) on 16 vCPUs (AMD EPYC), summing to 21 min.", "Together these used 20 vCPU-hours.", "These runs were for 4 cuts of its faces together."]}}